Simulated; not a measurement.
{"formula": "FeZr2S4", "space_group": "Cm", "property": "effective masses", "method": {"name": "r²SCAN without spin–orbit coupling or phonons, as the bare bands' conductivity masses, averaged over each edge's carriers at 300 K", "program": "The DFT code and BoltzTraP2 26.3.1", "known_error": "We have no test on magnets, whose masses depend strongly on the functional."}, "notes": ["A carrier's mass is the harmonic mean over directions.", "The distance to the next band is the least at one k-point, among the states within 0.1 eV of the edge.", "The masses are averaged over magnetic domains.", "The moments are held in their order, which a real crystal may have lost at 300 K. Another order, even of nearly the same energy, can halve or double a heavy mass.", "The remaining notes are on the crystal's structure and ground state.", "r²SCAN's large moments can open a gap in a chalcogenide or pnictide of Fe, Co or Ni that is really a metal, as FeSe is, though a real gap may also be over twice as wide.", "r²SCAN can choose the wrong magnetic order, or give one to a crystal that really has none.", "r²SCAN puts the magnetic metals Cr, Fe and Co too low in energy beside many of their compounds, so this crystal's energy above the hull may be too high."], "caution": "Some of these results are doubtful; see the notes after them.", "values": {"electron_mass_mₑ": 1.5, "electron_masses_by_direction_mₑ": {"at 10° from the normal to the ab plane": 1.3, "along b": 1.4, "at 10° from a": 1.9}, "electron_density_of_states_mass_mₑ": 2.7, "effective_density_of_conduction_states_at_300_K_per_cm3": 1.1e+20, "distance_to_the_next_conduction_band_of_its_spin_eV": 0.03, "hole_mass_mₑ": 1.1, "hole_masses_by_direction_mₑ": {"at 18° from the normal to the bc plane": 0.48, "at 18° from c": 1.7, "along b": 4.9}, "hole_density_of_states_mass_mₑ": 1.7, "effective_density_of_valence_states_at_300_K_per_cm3": 5.4e+19, "distance_to_the_next_valence_band_of_its_spin_eV": 0.26}, "structure": {"cell": {"a": 13.494, "b": 3.693, "c": 6.325, "beta": 117.74}, "sites": [["Fe", "2a", 0, 0, 0], ["Zr", "2a", 0.1819, 0, 0.859], ["Zr", "2a", 0.6765, 0, 0.3302], ["S", "2a", 0.0573, 0, 0.3978], ["S", "2a", 0.3055, 0, 0.3041], ["S", "2a", 0.5501, 0, 0.8729], ["S", "2a", 0.8042, 0, 0.804]], "relaxed_in": "r²SCAN", "starting_structure": "a calculated one from the Materials Project"}, "ground_state": {"method": "r²SCAN", "program": "dft", "energy_above_hull_meV_per_atom": 25, "magnetic_order": "antiferromagnetic"}, "notes_on_the_results": {"notes": ["HSE06 puts a band edge in another valley, so the masses may differ from these.", "The real crystal may be a metal, without these band edges.", "The magnetic cell is twice as large as the crystal's primitive cell. That folds the bands, so the next band can be the same one, brought from another wavevector.", "The remaining notes are on the crystal's structure and ground state.", "Learned potentials relaxed some other structures of this formula and put them higher, and DFT didn't calculate them, so one may still be lower.", "A non-collinear magnetic order, of which none was calculated, is likely to be lower."]}, "run_times": {"this_property": ["r²SCAN single point with band energies, 5 runs (14 atoms, 384 k-points, spin-polarised): from 60 s (bands at 106 k-points) to 1.9 min (bands at 302 k-points) on 16 vCPUs (AMD EPYC), summing to 6.8 min.", "BoltzTraP2, band interpolation and Boltzmann transport (14 atoms, 10 bands, 644 irreducible k-points): 11 s on 4 vCPUs (AMD EPYC).", "Together these used 1.8 vCPU-hours."]}}